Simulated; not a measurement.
{"series": "adsorption of a growth species, as the face changes (reaction: Sb₂(g) → Sb₂*; crystal: InP; cover: none)", "what_changes": "the face", "about": "These values are gathered from the members' own records, and the series may have further members that aren't given here. A pair of members is compared in the methods that have both. The methods disagree on it if two put it in opposite orders, each by more than any stated margin, and it's otherwise too close to tell if one is within that margin. Signs are counted likewise. A percentage is null where the mean size is within the margin. Agreement between methods doesn't show that they're right.", "quantities": [{"quantity": "the adsorption energy, in eV", "methods_and_checks": ["Plane-wave PAW DFT on slabs in the DFT code, with no zero-point terms. A learned potential proposed the structures, r²SCAN+rVV10 converged them, and any other method is a single point on those. This sort of step hasn't been checked against measurements. Where 17 of our saddles' energies from the gas were set against experiments, mostly for small molecules on silicon and metals, r²SCAN+rVV10 was off by 0.38 eV on average (70% of their mean size), and too low in 16. On the same structures the error was 0.30 eV (55%) in rev-vdW-DF2, 0.28 eV (51%) in RPBE. RPBE has no dispersion term, so can put a state that dispersion binds, as it does a large adsorbed molecule, far too high. The methods' agreement is therefore also counted without it."], "members": [{"member": "(110)", "note": "Its own record lists a doubt. It opens a bond of the surface's as it binds.", "r²SCAN+rVV10": -2.11, "HSE06-D3(BJ)": -2.53, "rev-vdW-DF2": -1.95, "RPBE": -1.2, "ωB97M-V": -1.98}, {"member": "(111)A-2×2", "r²SCAN+rVV10": -2.19, "HSE06-D3(BJ)": -2.65, "rev-vdW-DF2": -1.89, "RPBE": -1.22, "ωB97M-V": -1.91}], "agreement": {"margin": 0.03, "all methods but RPBE": {"on_each_member's_sign": {"agree": 2, "disagree": 0}, "on_each_pair's_order": {"agree": 0, "disagree": 1}}, "all methods": {"on_each_member's_sign": {"agree": 2, "disagree": 0}, "on_each_pair's_order": {"agree": 0, "disagree": 1}}, "HSE06-D3(BJ) against r²SCAN+rVV10": {"on_each_member's_sign": {"agree": 2, "disagree": 0}, "on_each_pair's_order": {"agree": 1, "disagree": 0}, "mean_difference": -0.44, "mean_absolute_difference_as_percent_of_the_mean_size": 20.5, "mean_absolute_difference_in_changes_between_members_as_percent_of_their_mean_size": 50.0}, "rev-vdW-DF2 against r²SCAN+rVV10": {"on_each_member's_sign": {"agree": 2, "disagree": 0}, "on_each_pair's_order": {"agree": 0, "disagree": 1}, "mean_difference": 0.23, "mean_absolute_difference_as_percent_of_the_mean_size": 10.7, "mean_absolute_difference_in_changes_between_members_as_percent_of_their_mean_size": 175.0}, "ωB97M-V against r²SCAN+rVV10": {"on_each_member's_sign": {"agree": 2, "disagree": 0}, "on_each_pair's_order": {"agree": 0, "disagree": 1}, "mean_difference": 0.205, "mean_absolute_difference_as_percent_of_the_mean_size": 9.5, "mean_absolute_difference_in_changes_between_members_as_percent_of_their_mean_size": 187.5}, "RPBE against r²SCAN+rVV10": {"on_each_member's_sign": {"agree": 2, "disagree": 0}, "on_each_pair's_order": {"agree": 0, "disagree": 0, "too_close_to_tell": 1}, "mean_difference": 0.94, "mean_absolute_difference_as_percent_of_the_mean_size": 43.7, "mean_absolute_difference_in_changes_between_members_as_percent_of_their_mean_size": 75.0}}}]}